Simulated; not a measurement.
{"material": "amorphous Mg₀.₇Hf₀.₃O₁.₃ on 4H-SiC", "family": "amorphous insulators on GaN and silicon carbide", "design": {"channel": "4H-SiC", "host": "Mg", "guest": "Hf", "share": 0.3, "nitrogen": 0}, "what": "one cell of amorphous Mg₀.₇Hf₀.₃O₁.₃", "formula": "Hf15Mg35O65", "method": "Quenched from the melt with the learned potential PET-MAD, which also gave the vibrations, and relaxed with its cell in r²SCAN (our DFT code). The gap with vibrations is from one snapshot, so its difference from the gap at rest is noisy. A gap is at Γ. It passes over one filled level for every 20 anions, and up to as many empty ones that are spread over fewer than ten atoms. The optical permittivity is from r²SCAN in VASP.", "check_against_measurements": {"summary": "Barriers for holes were compared with 18 photoemission values from three groups, mostly of simple oxides on GaN. A change of insulator within one group's values was 0.63 eV off, against 1.03 eV for predicting no change, but among the metal oxides alone it was hardly better than predicting no change. Barriers for electrons failed the same check (1.6 eV off, no better than no change), and oxynitrides, the interface's own dipole and the other properties are unchecked.", "properties": {"barrier for holes": {"bar": "missed, with an error in a change of 0.63 eV, where 0.5 was allowed and predicting no change gives 1.03", "least_change_taken_as_resolved": "0.65 eV"}}, "failed": {"barrier for electrons": "an error in a change of 1.63 eV, against a bar of 0.50 and 1.60 for predicting no change"}}, "known_limit": "Against 12 measured cases on GaN and SiC, ten of this method's conduction edges were within about 0.8 eV, as often high as low. MgO's was about 3 eV too low, and that of an oxide of Al and Ti 1.5 eV too high. So a change in the barrier for electrons between insulators was no better than predicting none.", "caveats": ["By our own rule, a cell is partly crystallised if its cations' strongest Bragg peak is over half a perfect crystal's. Glassy ones have 0.15 to 0.4 of it, and some lie between.", "The hybrid's gaps of these glasses can miss those of real films by about 2 eV either way. Silica's is 9.9 eV against a measured 8.9 (Afanas'ev and Stesmans, 2000), and MgO's barriers on GaN are 2.3 eV for holes and 0.1 for electrons, against a measured 1.2 and 2.8 (Supardan and colleagues, 2019)."], "quench_ps": 14.4, "partly_crystallised": false, "density_g_cm3": 5.465, "optical_permittivity_zz": 3.286, "gap_ev": {"r2scan": 4.08, "hse06": 5.06, "dielectric_dependent_pbe0": 6.305, "dielectric_dependent_pbe0_with_vibrations": 6.169}, "cations": {"Hf": {"anions_around": 5.933, "median_bond_angstrom": 2.081}, "Mg": {"anions_around": 4.714, "median_bond_angstrom": 2.03}}, "largest_force_left_ev_angstrom": 0.014, "structure_from_learned_potential": {"lattice_angstrom": [[11.157, 0.0, 0.0], [0.0, 11.157, 0.0], [0.0, 0.0, 11.157]], "sites_fractional": [["O", 0.2309, 0.8495, 0.0434], ["O", 0.8327, 0.7879, 0.7929], ["O", 0.4916, 0.8762, 0.5305], ["O", 0.0717, 0.7, 0.1534], ["Hf", 0.2178, 0.773, 0.2396], ["O", 0.2261, 0.5294, 0.572], ["O", 0.981, 0.8718, 0.5959], ["Mg", 0.4901, 0.9534, 0.3736], ["Mg", 0.778, 0.3668, 0.8921], ["Hf", 0.9357, 0.8326, 0.2076], ["O", 0.6908, 0.658, 0.9488], ["Hf", 0.7389, 0.5802, 0.0998], ["Mg", 0.3824, 0.9239, 0.9799], ["Mg", 0.4757, 0.2329, 0.4255], ["Hf", 0.2523, 0.1085, 0.526], ["O", 0.3152, 0.6455, 0.1503], ["Hf", 0.2116, 0.6641, 0.9873], ["Mg", 0.8081, 0.8018, 0.9664], ["Mg", 0.2926, 0.5954, 0.7253], ["Mg", 0.9886, 0.1089, 0.2746], ["O", 0.8581, 0.0006, 0.2212], ["O", 0.5721, 0.8148, 0.7655], ["O", 0.571, 0.5612, 0.7386], ["O", 0.5024, 0.813, 0.0386], ["Mg", 0.4722, 0.7236, 0.1829], ["Mg", 0.5226, 0.7041, 0.9001], ["O", 0.6417, 0.1318, 0.4551], ["O", 0.7737, 0.4767, 0.5028], ["O", 0.7149, 0.7299, 0.5544], ["O", 0.3435, 0.9697, 0.8201], ["O", 0.848, 0.4994, 0.8062], ["Hf", 0.538, 0.7194, 0.6121], ["O", 0.4178, 0.3792, 0.0859], ["Mg", 0.474, 0.9706, 0.6926], ["Mg", 0.4146, 0.1988, 0.1213], ["O", 0.3803, 0.8296, 0.3029], ["Mg", 0.1042, 0.5602, 0.4485], ["Mg", 0.157, 0.3085, 0.3433], ["O", 0.9189, 0.282, 0.9746], ["O", 0.9483, 0.8905, 0.029], ["O", 0.9602, 0.566, 0.3408], ["O", 0.7432, 0.4345, 0.2511], ["O", 0.2141, 0.9317, 0.5472], ["O", 0.8455, 0.27, 0.6099], ["Hf", 0.513, 0.3842, 0.7411], ["Mg", 0.3083, 0.3722, 0.9273], ["O", 0.0304, 0.3354, 0.2048], ["Mg", 0.0744, 0.8583, 0.4531], ["O", 0.5576, 0.2177, 0.2356], ["O", 0.2095, 0.4786, 0.3173], ["Mg", 0.7151, 0.9272, 0.7821], ["Mg", 0.8787, 0.3384, 0.444], ["Mg", 0.0026, 0.5007, 0.9017], ["Mg", 0.5999, 0.95, 0.0798], ["O", 0.9435, 0.0861, 0.8503], ["Mg", 0.2944, 0.4706, 0.1679], ["O", 0.2843, 0.297, 0.4917], ["O", 0.8094, 0.0203, 0.6391], ["O", 0.3462, 0.7437, 0.6557], ["O", 0.6138, 0.9636, 0.2535], ["Hf", 0.8535, 0.6317, 0.4626], ["Hf", 0.566, 0.3998, 0.1912], ["O", 0.1764, 0.4824, 0.027], ["Hf", 0.1758, 0.3686, 0.6272], ["O", 0.1077, 0.9192, 0.2761], ["O", 0.8967, 0.8083, 0.3881], ["O", 0.0962, 0.6502, 0.8496], ["O", 0.6641, 0.2858, 0.7919], ["O", 0.3272, 0.4212, 0.749], ["O", 0.1215, 0.1578, 0.6653], ["O", 0.4782, 0.5936, 0.4984], ["Mg", 0.2441, 0.8735, 0.7181], ["O", 0.4789, 0.0686, 0.0246], ["Mg", 0.9129, 0.4378, 0.6558], ["Mg", 0.3177, 0.1449, 0.811], ["Mg", 0.2292, 0.0647, 0.2715], ["Mg", 0.1278, 0.2471, 0.0804], ["O", 0.7961, 0.7447, 0.1463], ["O", 0.6875, 0.4051, 0.0374], ["Hf", 0.6975, 0.1779, 0.628], ["Mg", 0.1021, 0.9487, 0.9711], ["O", 0.4835, 0.4035, 0.3541], ["Hf", 0.9946, 0.0224, 0.6922], ["O", 0.0579, 0.3918, 0.7629], ["Hf", 0.7031, 0.115, 0.2798], ["O", 0.3535, 0.6417, 0.8901], ["O", 0.9683, 0.6178, 0.5925], ["O", 0.5741, 0.5844, 0.1809], ["Hf", 0.8769, 0.0695, 0.0219], ["Mg", 0.045, 0.5216, 0.1927], ["O", 0.7561, 0.1769, 0.1064], ["Mg", 0.8152, 0.8778, 0.5361], ["O", 0.6095, 0.0649, 0.7469], ["O", 0.1797, 0.7228, 0.4078], ["Mg", 0.9921, 0.7454, 0.7322], ["O", 0.3698, 0.0822, 0.3854], ["O", 0.1169, 0.1356, 0.3899], ["Mg", 0.3466, 0.4828, 0.4405], ["O", 0.0915, 0.9068, 0.7954], ["Mg", 0.6014, 0.4663, 0.4744], ["O", 0.8546, 0.2229, 0.3154], ["O", 0.5565, 0.3218, 0.58], ["O", 0.3805, 0.121, 0.6437], ["Mg", 0.3251, 0.7966, 0.487], ["Mg", 0.0402, 0.2385, 0.8441], ["Hf", 0.8564, 0.3332, 0.1481], ["O", 0.9076, 0.5066, 0.0733], ["O", 0.7306, 0.9674, 0.9614], ["O", 0.4429, 0.2657, 0.8636], ["Mg", 0.741, 0.6334, 0.7807], ["O", 0.0461, 0.0926, 0.0949], ["O", 0.1997, 0.2268, 0.9191], ["O", 0.0436, 0.3841, 0.5038], ["O", 0.2575, 0.2177, 0.1941], ["Mg", 0.574, 0.1537, 0.8947]]}, "structure_after_r2scan": {"lattice_angstrom": [[11.156, 0.087, 0.095], [0.087, 11.258, 0.043], [0.095, 0.043, 11.053]], "sites_fractional": [["O", 0.2314, 0.8509, 0.043], ["O", 0.8327, 0.7892, 0.7924], ["O", 0.4902, 0.8737, 0.5291], ["O", 0.0737, 0.7013, 0.1529], ["Hf", 0.218, 0.7775, 0.2366], ["O", 0.2269, 0.5312, 0.569], ["O", 0.9835, 0.8717, 0.6004], ["Mg", 0.487, 0.9525, 0.3719], ["Mg", 0.7799, 0.3694, 0.8895], ["Hf", 0.9331, 0.8263, 0.2114], ["O", 0.6923, 0.6588, 0.951], ["Hf", 0.7373, 0.5808, 0.104], ["Mg", 0.3831, 0.9235, 0.9766], ["Mg", 0.4667, 0.2317, 0.4484], ["Hf", 0.2464, 0.1059, 0.5251], ["O", 0.3144, 0.6466, 0.1502], ["Hf", 0.2077, 0.6657, 0.9869], ["Mg", 0.8087, 0.7974, 0.9684], ["Mg", 0.2809, 0.5972, 0.7296], ["Mg", 0.9895, 0.0992, 0.2747], ["O", 0.8566, 0.9965, 0.2213], ["O", 0.57, 0.8144, 0.7654], ["O", 0.57, 0.5633, 0.7445], ["O", 0.5014, 0.8122, 0.0397], ["Mg", 0.4705, 0.7204, 0.1832], ["Mg", 0.5225, 0.7021, 0.9012], ["O", 0.6408, 0.1401, 0.4567], ["O", 0.7772, 0.4751, 0.505], ["O", 0.715, 0.7279, 0.56], ["O", 0.3429, 0.9718, 0.816], ["O", 0.8485, 0.5023, 0.8036], ["Hf", 0.5345, 0.7171, 0.6134], ["O", 0.4182, 0.3805, 0.0846], ["Mg", 0.4745, 0.9727, 0.6875], ["Mg", 0.4154, 0.1997, 0.1193], ["O", 0.3791, 0.8309, 0.301], ["Mg", 0.1037, 0.5623, 0.4454], ["Mg", 0.1572, 0.3091, 0.3409], ["O", 0.9342, 0.3089, 0.9686], ["O", 0.9498, 0.8839, 0.0301], ["O", 0.96, 0.5727, 0.3373], ["O", 0.7422, 0.4287, 0.2544], ["O", 0.2152, 0.9306, 0.5462], ["O", 0.8479, 0.2674, 0.6113], ["Hf", 0.5148, 0.3885, 0.7463], ["Mg", 0.3053, 0.3711, 0.9268], ["O", 0.0316, 0.3391, 0.2062], ["Mg", 0.074, 0.8588, 0.4538], ["O", 0.5635, 0.217, 0.2208], ["O", 0.2116, 0.4776, 0.3163], ["Mg", 0.7099, 0.925, 0.7853], ["Mg", 0.882, 0.3339, 0.4432], ["Mg", 0.0007, 0.4895, 0.9049], ["Mg", 0.5954, 0.9467, 0.0837], ["O", 0.9369, 0.0922, 0.8542], ["Mg", 0.2952, 0.4747, 0.1647], ["O", 0.2836, 0.2939, 0.4897], ["O", 0.8089, 0.0205, 0.6408], ["O", 0.3433, 0.7403, 0.6556], ["O", 0.6157, 0.9682, 0.2559], ["Hf", 0.8518, 0.6307, 0.464], ["Hf", 0.5656, 0.397, 0.1896], ["O", 0.1759, 0.4855, 0.0276], ["Hf", 0.1792, 0.3729, 0.6234], ["O", 0.1039, 0.9218, 0.2761], ["O", 0.8957, 0.8089, 0.3933], ["O", 0.1041, 0.6462, 0.8406], ["O", 0.6658, 0.2851, 0.795], ["O", 0.3285, 0.4237, 0.7484], ["O", 0.1177, 0.1522, 0.6671], ["O", 0.483, 0.5926, 0.4951], ["Mg", 0.2437, 0.8731, 0.7199], ["O", 0.4768, 0.0661, 0.0236], ["Mg", 0.9151, 0.4386, 0.6526], ["Mg", 0.3216, 0.1463, 0.8079], ["Mg", 0.232, 0.0655, 0.2689], ["Mg", 0.1233, 0.2464, 0.0766], ["O", 0.7932, 0.7436, 0.1516], ["O", 0.6898, 0.4086, 0.0373], ["Hf", 0.699, 0.1794, 0.6307], ["Mg", 0.1033, 0.9507, 0.9747], ["O", 0.4853, 0.3946, 0.3572], ["Hf", 0.9919, 0.0214, 0.6974], ["O", 0.0601, 0.3925, 0.7583], ["Hf", 0.7024, 0.1181, 0.2802], ["O", 0.3529, 0.6444, 0.8919], ["O", 0.9686, 0.6181, 0.5905], ["O", 0.5722, 0.5816, 0.1877], ["Hf", 0.8735, 0.0565, 0.0256], ["Mg", 0.0461, 0.5228, 0.1907], ["O", 0.7667, 0.1804, 0.101], ["Mg", 0.8166, 0.8735, 0.5452], ["O", 0.6069, 0.065, 0.7481], ["O", 0.1789, 0.7239, 0.4061], ["Mg", 0.9927, 0.7421, 0.7314], ["O", 0.3684, 0.0821, 0.3829], ["O", 0.1168, 0.1362, 0.3887], ["Mg", 0.35, 0.4856, 0.4368], ["O", 0.0907, 0.9088, 0.8004], ["Mg", 0.6054, 0.4621, 0.4694], ["O", 0.8572, 0.218, 0.3146], ["O", 0.5571, 0.3259, 0.5857], ["O", 0.3829, 0.1244, 0.6344], ["Mg", 0.3242, 0.7947, 0.4852], ["Mg", 0.0412, 0.2387, 0.8383], ["Hf", 0.8609, 0.335, 0.1462], ["O", 0.9069, 0.5137, 0.078], ["O", 0.7287, 0.9617, 0.9651], ["O", 0.4428, 0.2652, 0.8647], ["Mg", 0.7416, 0.6362, 0.7788], ["O", 0.043, 0.0925, 0.0908], ["O", 0.1996, 0.2291, 0.9143], ["O", 0.0445, 0.386, 0.5016], ["O", 0.2551, 0.215, 0.1875], ["Mg", 0.5746, 0.1541, 0.8965]]}, "run_times": ["r²SCAN and HSE06 on the channel's crystal in our DFT code (8 atoms): 8 s on 16 vCPUs (Intel Xeon).", "melt, quench and vibrations of the glass with PET-MAD, 6 runs (115 atoms): 2,476 to 5,601 s each on 4 vCPUs (AMD EPYC).", "r²SCAN relaxation of the glass in our DFT code, 6 runs (115 atoms): 113 to 581 s each on 16 vCPUs (AMD EPYC, Intel Xeon).", "levels of the glass in our DFT code, once with HSE06 and twice with dielectric-dependent PBE0, 6 runs (115 atoms): 352 to 670 s each on 16 vCPUs (AMD EPYC, Intel Xeon).", "melt and quench of the insulator on the channel with PET-MAD, 10 runs (288 atoms): 747 to 1,734 s each on 16 vCPUs (AMD EPYC, Intel Xeon).", "r²SCAN relaxation of the stack in our DFT code, 10 runs (384 atoms): 267 to 905 s each on 16 vCPUs (Intel Xeon)."]}